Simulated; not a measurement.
{"formula": "YMgAg4", "space_group": "C2/m", "property": "relaxed structure and formation energy", "method": {"name": "r²SCAN", "program": "dft", "known_error": "On alloys and other crystals with few anions or none in our tests, it missed measured formation enthalpies by 0.05 eV per atom and volumes by 1.5% on average. Its competing phases and elements may have used any of our builds. Put on one zero, their energies agreed within 0.13 meV per atom in nine of ten, but about one magnetic run in fifty ended in another state."}, "notes": ["A learned potential took the relaxation's first steps, and DFT finished it. No distortion of lower symmetry was looked for, except any that an order of spins or orbitals brings, so the crystal may be unstable against one.", "The hull is built from a list of measured and predicted phases of these elements, in the same method. Most of those were relaxed by a learned potential and then loosely by DFT, which in a few left the potential's cell as it was.", "In our tests the cohesive energies of 22 transition metals missed by 0.4 eV per atom on average, and a compound carries its elements' errors in proportion.", "The states at the Fermi level are averaged over about 0.1 eV.", "A label such as Ag1 counts that element's sites, in the structure's order.", "The formation energy is relative to hcp Y (ferromagnetic in r²SCAN, unlike the real metal; the moments lower that metal by about 40 meV per Y atom), hcp Mg and fcc Ag."], "structure": {"cell": {"a": 9.639, "b": 3.723, "c": 6.978, "beta": 109.56}, "sites": [["Y", "2a", 0, 0, 0], ["Mg", "2c", 0, 0, 0.5], ["Ag", "4i", 0.3318, 0, 0.1877], ["Ag", "4i", 0.3342, 0, 0.6505]], "relaxed_in": "r²SCAN", "before_relaxation": {"source": "a calculated one from the Alexandria database", "space_group": "C2/m", "cell": {"a": 9.803, "b": 3.684, "c": 7.134, "beta": 110.24}, "sites": [["Y", "2a", 0, 0, 0], ["Mg", "2c", 0, 0, 0.5], ["Ag", "4i", 0.3311, 0, 0.1849], ["Ag", "4i", 0.3359, 0, 0.6515]]}}, "values": {"formation_energy_eV_per_atom": -0.193, "energy_above_hull_meV_per_atom": 53, "cohesive_energy_eV_per_atom": 3.08, "band_gap_eV": 0.0, "states_at_fermi_level_per_eV_per_atom": 0.42, "unenhanced_sommerfeld_coefficient_mJ_per_K2_per_mol_of_atoms": 0.98, "density_g_per_cm3": 7.67, "volume_Å3_per_atom": 19.66, "magnetic_order": "none", "dimensions_of_bonding": 3, "is_polar": false, "nearest_neighbours_Å": {"Ag–Ag": 2.87, "Mg–Ag": 2.87, "Y–Ag": 3.02}, "neighbours": {"Y": "10 Ag (2 at 3.02, 4 at 3.04 and 4 at 3.06 Å) and 2 Mg at 3.49 Å", "Mg": "10 Ag (4 at 2.87, 4 at 2.91 and 2 at 3.04 Å) and 2 Y at 3.49 Å", "Ag1": "2 Mg at 2.91 Å, 6 Ag at 2.92 to 3.22 Å and 3 Y (1 at 3.02 and 2 at 3.04 Å)", "Ag2": "6 Ag at 2.87 to 3.22 Å, 3 Mg (2 at 2.87 and 1 at 3.04 Å) and 2 Y at 3.06 Å"}, "shortest_distances_of_other_pairs_Å": {"Y–Y": 3.72, "Mg–Mg": 3.72}, "lowest_mixture_of_other_formulas": [{"formula": "Y14Ag51", "space_group": "P-6", "share_of_atoms": 0.511, "formation_energy_eV_per_atom": -0.239, "structure_is_from": "the Materials Project"}, {"formula": "MgAg", "space_group": "Pm-3m", "share_of_atoms": 0.248, "formation_energy_eV_per_atom": -0.211, "structure_is_from": "the Materials Project"}, {"formula": "Y4Mg3Ag10", "space_group": "Cmce", "share_of_atoms": 0.241, "formation_energy_eV_per_atom": -0.298, "structure_is_by_analogy": true}], "energy_above_that_mixture_meV_per_atom": 53}, "notes_on_the_results": {"notes": ["Another structure of this formula, one built by analogy with a form of YMgCu₄, in space group F-43m, lies 10 meV per atom below the crystal. That structure has a formation energy of −0.203 eV per atom and 20.1 Å³ per atom, and is listed with 6 atoms in its primitive cell. On its own mesh of k-points, that structure's gap is zero in r²SCAN.", "No lower state came from starting with parallel or opposed spins."]}, "run_times": {"relaxation_and_ground_state": ["The learned potential PET-MAD, first guess at the structure, which DFT may not use (6 atoms): 12 s on 4 vCPUs (AMD EPYC).", "r²SCAN single point, 7 runs (6 atoms): from 9 s (72 k-points, spin-polarised) to 19 s (810 k-points) on 4 vCPUs (AMD EPYC), summing to 91 s.", "r²SCAN single point, 4 runs (12 atoms, spin-polarised, light settings): from 10 s to 16 s (both of those: 144 k-points) on 16 vCPUs (AMD EPYC), summing to 50 s.", "r²SCAN relaxation, 2 runs (6 atoms): 12 s (400 k-points, 6 steps) and 16 s (810 k-points, 5 steps) on 16 vCPUs (AMD EPYC).", "r²SCAN single point with band energies (6 atoms, 450 k-points, bands at 482 k-points): 9 s on 16 vCPUs (AMD EPYC).", "Together these used 30 vCPU-minutes."]}}